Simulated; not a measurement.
{"material": "amorphous Hf₀.₆La₀.₄O₁.₈ on monolayer WSe₂", "family": "amorphous insulators on monolayer channels", "design": {"channel": "WSe2", "host": "Hf", "guest": "La", "share": 0.4, "nitrogen": 0}, "what": "one periodic stack of amorphous Hf₀.₆La₀.₄O₁.₈ and monolayer WSe₂, with two interfaces", "formula": "Hf24La16W12H8O76Se24", "method": "A stack is periodic, with one perfect trigonal prismatic sheet of 12 formula units between the two faces of a film of the insulator. The film was melted and quenched alone by the learned potential PET-MAD, with every mass set to 25 u, and four hydrogens on each face, which extra anions balance (two H₂O in an oxide). Restraints kept it within 21 Å, the anions apart, and each hydrogen on an anion near its face. That potential, with D3's dispersion, laid the sheet on the film and set the stack's height. Then r²SCAN+rVV10 relaxed its atoms for up to about eight steps at Γ, and r²SCAN at one other k-point lined up the sheet and the film's middle by the potentials at their atoms. The insulator's edges are medians over 6 cells of the glass alone, which PET-MAD quenched and r²SCAN relaxed. They are from PBE0 with 1/ε∞ of exact exchange, in one snapshot of PET-MAD's zero-point and 300 K vibrations. The sheet is cut from the 2H crystal, as r²SCAN+rVV10 relaxes that. Its edges are the free sheet's in HSE06, each moved as spin–orbit coupling moves r²SCAN's. The code is our DFT code, but for the crystal, the spin–orbit shifts and the glass's ε∞, which are VASP's.", "check_against_measurements": {"summary": "This method failed its check, against 20 barriers for holes by photoemission on MoS₂ and WS₂ of one or more layers. A change of insulator was 1.31 eV off (root mean square), where 0.5 was allowed and predicting no change gives 1.28. The values were 1.0 eV off, and the worst, one each of TiO₂ and ZnO, 2.5 eV. Three changes of channel on silica were 0.95 eV off, against 0.57. Six conduction edges by internal photoemission were from 0.4 eV too low to 1.4 eV too high. These figures are from before hydrogen was tethered to the anions in the melt. The channel's gap, which the barrier for electrons subtracts, is unchecked, as are the density, the permittivity and the bonds.", "properties": {}}, "caveats": ["The barriers rest on the dipoles of the film's faces, which the potential and the assumed amount of hydrogen set, and the standard errors leave that out. The potential feels no long-range field, and nothing keeps a film unpolarised. So a stack's barriers are for the film's middle, between faces whose own can differ by 2 eV. An insulator that is grown on a sheet may meet it quite differently, and its screening of the sheet's gap isn't included.", "A stack has a gap if r²SCAN gives it over 0.3 eV at its one k-point. The others are averaged in, and the mean is unsound if they are the majority.", "By our own rule, a cell is partly crystallised if its cations' strongest Bragg peak is over half a perfect crystal's. Glassy ones have 0.15 to 0.4 of it, and some lie between.", "The hybrid's gaps of these glasses can miss those of real films by about 2 eV either way. Silica's is 9.9 eV against a measured 8.9 (Afanas'ev and Stesmans, 2000).", "The quick quench leaves defects in some films, such as molecules of water, or silicon with under four anions."], "this_stack": {"electron_barrier_ev": 2.53, "hole_barrier_ev": 1.543, "r2scan_gap_at_one_k_point_ev": 2.012}, "mean_of_all_stacks": {"electron_barrier_ev": 2.407, "hole_barrier_ev": 1.665, "percent_with_a_gap": 100.0}, "partly_crystallised": false, "strongest_bragg_peak_of_the_cations": 0.258, "closest_pair_across_without_hydrogen": {"atoms": "Se–O", "angstrom": 2.96}, "hydrogens_on_no_anion": 0, "quench_ps": 15.0, "structure_from_learned_potential": {"lattice_angstrom": [[11.424, 0.0, 0.0], [-5.712, 9.894, 0.0], [0.0, 0.0, 24.807]], "sites_fractional": [["W", 0.153, 0.6622, 0.0693], ["Se", 0.8183, 0.3295, 0.0013], ["Se", 0.8193, 0.3302, 0.134], ["W", 0.3169, 0.9936, 0.0694], ["Se", 0.9872, 0.6634, 0.0026], ["Se", 0.9848, 0.6619, 0.1359], ["W", 0.1506, 0.1611, 0.0685], ["Se", 0.8176, 0.8267, 0.0017], ["Se", 0.8186, 0.8299, 0.136], ["W", 0.318, 0.4957, 0.0688], ["Se", 0.9851, 0.1617, 0.001], ["Se", 0.9841, 0.1619, 0.1354], ["W", 0.4836, 0.8276, 0.0688], ["Se", 0.1526, 0.4962, 0.0015], ["Se", 0.1509, 0.494, 0.1356], ["W", 0.4831, 0.3281, 0.0695], ["Se", 0.1517, 0.9946, 0.0018], ["Se", 0.1509, 0.9958, 0.1361], ["W", 0.6511, 0.6626, 0.0695], ["Se", 0.3182, 0.3284, 0.0018], ["Se", 0.3155, 0.3281, 0.1352], ["W", 0.819, 0.9949, 0.0681], ["Se", 0.4852, 0.6618, 0.0019], ["Se", 0.4838, 0.6619, 0.1365], ["W", 0.652, 0.1619, 0.0681], ["Se", 0.3182, 0.8285, 0.0019], ["Se", 0.3184, 0.828, 0.1369], ["W", 0.8182, 0.4966, 0.0685], ["Se", 0.4835, 0.1615, 0.0027], ["Se", 0.4857, 0.1614, 0.1354], ["W", 0.9849, 0.8292, 0.0691], ["Se", 0.6481, 0.494, 0.0031], ["Se", 0.6514, 0.495, 0.136], ["W", 0.986, 0.3288, 0.0681], ["Se", 0.6512, 0.9943, 0.0014], ["Se", 0.6516, 0.9945, 0.1342], ["Hf", 0.6961, 0.9024, 0.5238], ["Hf", 0.9118, 0.8022, 0.5719], ["O", 0.151, 0.5936, 0.5901], ["O", 0.2544, 0.7675, 0.7397], ["O", 0.8552, 0.6535, 0.5169], ["O", 0.5359, 0.088, 0.288], ["O", 0.5474, 0.4383, 0.8527], ["O", 0.5568, 0.8708, 0.7463], ["O", 0.9538, 0.3878, 0.4817], ["La", 0.455, 0.0082, 0.7287], ["O", 0.5612, 0.2308, 0.7661], ["O", 0.3038, 0.0458, 0.7875], ["O", 0.6437, 0.1648, 0.668], ["Hf", 0.2325, 0.9741, 0.4789], ["O", 0.4062, 0.1512, 0.4518], ["Hf", 0.5347, 0.0517, 0.4676], ["O", 0.7199, 0.0615, 0.4757], ["O", 0.0184, 0.8899, 0.8373], ["O", 0.4356, 0.2934, 0.2497], ["La", 0.7408, 0.0903, 0.3293], ["Hf", 0.3623, 0.6687, 0.7336], ["O", 0.2405, 0.6142, 0.4764], ["La", 0.3856, 0.0707, 0.3497], ["O", 0.6517, 0.2153, 0.5271], ["O", 0.2259, 0.1475, 0.3389], ["O", 0.0245, 0.0025, 0.5969], ["O", 0.7938, 0.5891, 0.8969], ["O", 0.0444, 0.2742, 0.6841], ["O", 0.249, 0.2242, 0.8461], ["O", 0.4005, 0.4551, 0.5856], ["La", 0.4557, 0.3945, 0.6608], ["O", 0.1105, 0.7702, 0.4528], ["O", 0.8662, 0.8846, 0.4961], ["O", 0.1765, 0.5244, 0.7728], ["Hf", 0.7064, 0.7631, 0.3418], ["O", 0.5412, 0.6107, 0.3058], ["O", 0.8105, 0.1886, 0.7703], ["O", 0.4971, 0.8473, 0.4932], ["La", 0.3985, 0.7235, 0.2892], ["O", 0.3729, 0.6849, 0.3805], ["O", 0.9739, 0.5734, 0.8266], ["O", 0.2434, 0.4524, 0.2763], ["La", 0.3889, 0.3895, 0.3295], ["O", 0.9965, 0.748, 0.7509], ["O", 0.9149, 0.4404, 0.7199], ["La", 0.7662, 0.3465, 0.8066], ["Hf", 0.0529, 0.1177, 0.3698], ["O", 0.6199, 0.6172, 0.7046], ["O", 0.6028, 0.9643, 0.5853], ["La", 0.4258, 0.3433, 0.5085], ["O", 0.879, 0.9485, 0.3488], ["O", 0.7846, 0.6557, 0.3829], ["O", 0.1288, 0.8624, 0.5583], ["O", 0.3557, 0.9184, 0.4285], ["Hf", 0.1408, 0.4021, 0.4484], ["Hf", 0.4295, 0.2365, 0.8182], ["O", 0.3967, 0.0039, 0.5346], ["Hf", 0.7373, 0.6741, 0.4599], ["O", 0.446, 0.2242, 0.6007], ["La", 0.7888, 0.9751, 0.7773], ["Hf", 0.2178, 0.7238, 0.3992], ["Hf", 0.4437, 0.6684, 0.4538], ["O", 0.8789, 0.0854, 0.5494], ["O", 0.9747, 0.2025, 0.3171], ["O", 0.1357, 0.3059, 0.5224], ["O", 0.4107, 0.7345, 0.6556], ["La", 0.6479, 0.2926, 0.2561], ["O", 0.7477, 0.8149, 0.5893], ["Hf", 0.8224, 0.6819, 0.7037], ["O", 0.8236, 0.0579, 0.6829], ["O", 0.782, 0.1861, 0.239], ["Hf", 0.0389, 0.0975, 0.5056], ["La", 0.6409, 0.8415, 0.6577], ["Hf", 0.0636, 0.6039, 0.7565], ["O", 0.0004, 0.1835, 0.4401], ["Hf", 0.1131, 0.9569, 0.7653], ["Hf", 0.0171, 0.0779, 0.6719], ["O", 0.8635, 0.8705, 0.7066], ["O", 0.0799, 0.5164, 0.3892], ["O", 0.3501, 0.4629, 0.4523], ["O", 0.5571, 0.2058, 0.8699], ["O", 0.3705, 0.9822, 0.6387], ["O", 0.1103, 0.0303, 0.4404], ["O", 0.3166, 0.4868, 0.6962], ["O", 0.6179, 0.1501, 0.3988], ["Hf", 0.5482, 0.1214, 0.5965], ["Hf", 0.5734, 0.5653, 0.7873], ["O", 0.225, 0.1203, 0.5322], ["La", 0.1849, 0.4163, 0.6096], ["O", 0.2206, 0.2097, 0.6476], ["O", 0.875, 0.667, 0.6312], ["O", 0.4213, 0.3657, 0.7629], ["Hf", 0.8383, 0.2279, 0.5267], ["Hf", 0.2378, 0.0513, 0.609], ["O", 0.6276, 0.4728, 0.4614], ["O", 0.263, 0.8159, 0.329], ["Hf", 0.0491, 0.4042, 0.3213], ["O", 0.6186, 0.868, 0.3061], ["O", 0.7365, 0.7449, 0.8128], ["La", 0.3435, 0.7942, 0.5776], ["O", 0.5677, 0.3347, 0.34], ["O", 0.0464, 0.0906, 0.7569], ["O", 0.1727, 0.3535, 0.3737], ["O", 0.8465, 0.3554, 0.3246], ["O", 0.1386, 0.9762, 0.6842], ["Hf", 0.8841, 0.6967, 0.8306], ["O", 0.1079, 0.5649, 0.2683], ["O", 0.881, 0.3032, 0.6027], ["O", 0.755, 0.5462, 0.7709], ["La", 0.1955, 0.3381, 0.7664], ["La", 0.0275, 0.6024, 0.5205], ["O", 0.4383, 0.6171, 0.7961], ["Hf", 0.8511, 0.2524, 0.6826], ["La", 0.733, 0.3979, 0.3972], ["O", 0.6314, 0.7569, 0.4128], ["O", 0.5928, 0.6864, 0.5073], ["H", 0.7448, 0.1112, 0.2142], ["H", 0.2274, 0.4478, 0.238], ["H", 0.0653, 0.6187, 0.2718], ["H", 0.3717, 0.2641, 0.2206], ["H", 0.1814, 0.1478, 0.8659], ["H", 0.8446, 0.5737, 0.9242], ["H", 0.6152, 0.472, 0.8812], ["H", 0.5477, 0.2002, 0.9087]]}, "structure_after_r2scan": {"lattice_angstrom": [[11.424, 0.0, 0.0], [-5.712, 9.894, 0.0], [0.0, 0.0, 24.807]], "sites_fractional": [["W", 0.1321, 0.6592, 0.0691], ["Se", 0.7983, 0.3275, 0.0003], ["Se", 0.7987, 0.3287, 0.1342], ["W", 0.2968, 0.9917, 0.0689], ["Se", 0.9678, 0.6622, 0.0022], ["Se", 0.964, 0.6595, 0.1359], ["W", 0.1307, 0.1599, 0.0683], ["Se", 0.7977, 0.8255, 0.001], ["Se", 0.7979, 0.8272, 0.1361], ["W", 0.2972, 0.4925, 0.0685], ["Se", 0.9647, 0.1596, 0.0006], ["Se", 0.9638, 0.16, 0.1359], ["W", 0.4632, 0.8256, 0.068], ["Se", 0.1318, 0.4935, 0.0009], ["Se", 0.1304, 0.4914, 0.1361], ["W", 0.4636, 0.3267, 0.0692], ["Se", 0.1312, 0.9932, 0.0012], ["Se", 0.131, 0.9938, 0.1362], ["W", 0.6311, 0.66, 0.0688], ["Se", 0.2978, 0.3264, 0.001], ["Se", 0.2965, 0.3261, 0.136], ["W", 0.7982, 0.993, 0.0681], ["Se", 0.4643, 0.6591, 0.0011], ["Se", 0.4637, 0.6598, 0.136], ["W", 0.6316, 0.1601, 0.0677], ["Se", 0.2967, 0.8258, 0.0011], ["Se", 0.298, 0.8258, 0.1365], ["W", 0.7973, 0.4945, 0.0676], ["Se", 0.4627, 0.1596, 0.0019], ["Se", 0.4652, 0.1592, 0.1356], ["W", 0.9646, 0.8274, 0.0688], ["Se", 0.6282, 0.4925, 0.0015], ["Se", 0.6313, 0.4931, 0.1362], ["W", 0.9649, 0.3264, 0.068], ["Se", 0.6307, 0.9925, 0.0006], ["Se", 0.6301, 0.9919, 0.1343], ["Hf", 0.7001, 0.9002, 0.5241], ["Hf", 0.9183, 0.8037, 0.5728], ["O", 0.1569, 0.5966, 0.5909], ["O", 0.2602, 0.7702, 0.7429], ["O", 0.8609, 0.6545, 0.5182], ["O", 0.5406, 0.0904, 0.2868], ["O", 0.5485, 0.4374, 0.8525], ["O", 0.5647, 0.8695, 0.7498], ["O", 0.9477, 0.3899, 0.4765], ["La", 0.4612, 0.0055, 0.728], ["O", 0.567, 0.2286, 0.7656], ["O", 0.3108, 0.0446, 0.7877], ["O", 0.6525, 0.1645, 0.6673], ["Hf", 0.238, 0.9748, 0.4798], ["O", 0.4148, 0.1532, 0.4526], ["Hf", 0.5436, 0.0519, 0.4684], ["O", 0.7279, 0.0606, 0.4762], ["O", 0.0233, 0.89, 0.8375], ["O", 0.4417, 0.3033, 0.245], ["La", 0.7512, 0.0933, 0.3285], ["Hf", 0.3686, 0.6712, 0.7355], ["O", 0.2441, 0.6138, 0.4764], ["La", 0.3938, 0.0725, 0.352], ["O", 0.6642, 0.2155, 0.5276], ["O", 0.2365, 0.1522, 0.3372], ["O", 0.0307, 0.0034, 0.5984], ["O", 0.7948, 0.5797, 0.8962], ["O", 0.051, 0.2754, 0.6852], ["O", 0.2558, 0.2231, 0.8461], ["O", 0.3978, 0.4533, 0.5836], ["La", 0.4621, 0.4014, 0.6586], ["O", 0.1171, 0.7715, 0.4535], ["O", 0.8742, 0.8852, 0.4962], ["O", 0.1811, 0.5245, 0.7725], ["Hf", 0.7155, 0.7659, 0.3424], ["O", 0.554, 0.6138, 0.3051], ["O", 0.8202, 0.1903, 0.7721], ["O", 0.5018, 0.8446, 0.4931], ["La", 0.4061, 0.727, 0.2909], ["O", 0.3797, 0.6829, 0.3818], ["O", 0.9804, 0.5739, 0.8274], ["O", 0.2519, 0.4548, 0.2756], ["La", 0.3991, 0.3943, 0.3292], ["O", 0.0008, 0.7477, 0.7517], ["O", 0.9196, 0.4413, 0.72], ["La", 0.7721, 0.3467, 0.8065], ["Hf", 0.0628, 0.1214, 0.3685], ["O", 0.6266, 0.6207, 0.7043], ["O", 0.6068, 0.9622, 0.5853], ["La", 0.4391, 0.3436, 0.5082], ["O", 0.8875, 0.9531, 0.3487], ["O", 0.7957, 0.6597, 0.3826], ["O", 0.1369, 0.8669, 0.5576], ["O", 0.3623, 0.9199, 0.4296], ["Hf", 0.141, 0.4031, 0.4473], ["Hf", 0.436, 0.236, 0.817], ["O", 0.4054, 0.0082, 0.5348], ["Hf", 0.7462, 0.6752, 0.4595], ["O", 0.456, 0.2299, 0.5994], ["La", 0.7966, 0.9766, 0.7798], ["Hf", 0.2259, 0.7254, 0.4008], ["Hf", 0.4479, 0.664, 0.4552], ["O", 0.8802, 0.0776, 0.5505], ["O", 0.9845, 0.2061, 0.3143], ["O", 0.1056, 0.3022, 0.5238], ["O", 0.4188, 0.7495, 0.6592], ["La", 0.6523, 0.2964, 0.2578], ["O", 0.7506, 0.8097, 0.5895], ["Hf", 0.829, 0.684, 0.7038], ["O", 0.8316, 0.0603, 0.6841], ["O", 0.7772, 0.1784, 0.2341], ["Hf", 0.0402, 0.0951, 0.5045], ["La", 0.6497, 0.848, 0.6581], ["Hf", 0.0693, 0.6046, 0.7572], ["O", 0.0056, 0.1829, 0.4385], ["Hf", 0.1207, 0.956, 0.7653], ["Hf", 0.0241, 0.0791, 0.6732], ["O", 0.8706, 0.8722, 0.7076], ["O", 0.0877, 0.5191, 0.3877], ["O", 0.3472, 0.4563, 0.4552], ["O", 0.5662, 0.2107, 0.87], ["O", 0.3777, 0.9885, 0.6386], ["O", 0.1185, 0.032, 0.4395], ["O", 0.3252, 0.4937, 0.6952], ["O", 0.626, 0.1485, 0.3987], ["Hf", 0.5568, 0.1245, 0.5959], ["Hf", 0.5779, 0.5645, 0.7867], ["O", 0.2282, 0.126, 0.5321], ["La", 0.184, 0.4146, 0.6098], ["O", 0.2285, 0.2121, 0.6496], ["O", 0.8859, 0.6703, 0.6322], ["O", 0.4294, 0.3651, 0.7609], ["Hf", 0.855, 0.2299, 0.5262], ["Hf", 0.245, 0.0562, 0.6093], ["O", 0.639, 0.4732, 0.4598], ["O", 0.271, 0.8165, 0.3304], ["Hf", 0.0589, 0.4075, 0.3197], ["O", 0.6273, 0.8707, 0.3064], ["O", 0.74, 0.7426, 0.8144], ["La", 0.3489, 0.7973, 0.5787], ["O", 0.5746, 0.3351, 0.3403], ["O", 0.0564, 0.0919, 0.7577], ["O", 0.178, 0.354, 0.3732], ["O", 0.8553, 0.3569, 0.3228], ["O", 0.1457, 0.976, 0.6845], ["Hf", 0.889, 0.6967, 0.8307], ["O", 0.1173, 0.5705, 0.2669], ["O", 0.8931, 0.3054, 0.6026], ["O", 0.7602, 0.5471, 0.7711], ["La", 0.2062, 0.3409, 0.7656], ["La", 0.0309, 0.6009, 0.5212], ["O", 0.4385, 0.6092, 0.7972], ["Hf", 0.8585, 0.2546, 0.6826], ["La", 0.7467, 0.397, 0.3987], ["O", 0.6363, 0.7544, 0.413], ["O", 0.599, 0.6826, 0.5067], ["H", 0.7114, 0.0925, 0.2191], ["H", 0.2391, 0.4523, 0.2371], ["H", 0.0816, 0.6297, 0.2739], ["H", 0.3554, 0.2346, 0.2318], ["H", 0.1817, 0.1393, 0.8593], ["H", 0.8444, 0.5518, 0.919], ["H", 0.6205, 0.471, 0.8794], ["H", 0.5608, 0.2196, 0.9084]]}, "definitions": "The barrier for holes is the channel's valence edge less the insulator's, and that for electrons is the insulator's conduction edge less the channel's. By our own rule, the glass's valence edge passes over one filled level for every 20 anions, which in oxides usually puts it 0.2 to 0.7 eV under the highest, and with nitrogen can put it further. Its conduction edge passes over up to as many empty levels that are spread over fewer than ten atoms.", "run_times": ["r²SCAN and HSE06 on the channel in our DFT code, 2 runs (3 to 12 atoms): 24 to 45 s each on 16 vCPUs (AMD EPYC, Intel Xeon).", "melt, quench and vibrations of the glass with PET-MAD, 6 runs (98 atoms): 1,473 to 1,861 s each on 4 vCPUs (AMD EPYC).", "r²SCAN relaxation of the glass in our DFT code, 6 runs (98 atoms): 194 to 507 s each on 16 vCPUs (AMD EPYC, Intel Xeon).", "levels of the glass in our DFT code, once with HSE06 and twice with dielectric-dependent PBE0, 6 runs (98 atoms): 481 to 1,260 s each on 16 vCPUs (AMD EPYC, Intel Xeon).", "melt and quench of the film with PET-MAD, 16 runs (124 atoms): 1,356 to 2,573 s each on 4 vCPUs (AMD EPYC).", "relaxation of the sheet on the film with PET-MAD and D3, 16 runs (160 atoms): 383 to 1,130 s each on 4 vCPUs (AMD EPYC).", "r²SCAN+rVV10 relaxation of the stack in our DFT code, 16 runs (160 atoms): 116 to 248 s each on 16 vCPUs (AMD EPYC, Intel Xeon)."]}